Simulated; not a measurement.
{"formula": "LaY2ZrN4", "space_group": "P2/m", "property": "Bader charges", "method": {"name": "r²SCAN, with Bader's analysis of the density", "program": "our DFT code", "known_error": "In our tests on over 100 crystals, our DFT code's and VASP's mean charges of an element differed by 0.01 e in the median, and by about 0.3 e at most, in perchlorates, where our DFT code's match a calculation with all the electrons."}, "notes": ["Sites are numbered by element in the order of the structure's list, and are given only where an element's atoms differ by 0.05 e or more.", "A Bader charge is not an oxidation state: in a salt it's usually smaller, and in an alloy it also counts how the atoms share the space.", "Our own script averages the atoms' charges, and gives any maximum of the density on a bond between two like atoms of a non-metal or metalloid to those atoms.", "Electrons between the atoms, as in an electride, count as an atom's unless the density has a maximum there."], "values": {"mean_charges_e": {"La": 1.69, "Y": 1.9, "Zr": 2.17, "N": -1.91}, "charges_of_unlike_sites_e": {"Y1": 1.85, "Y2": 1.94}, "mean_basin_volumes_Å3": {"La": 17.9, "Y": 13.4, "Zr": 12.3, "N": 15.3}}, "structure": {"cell": {"a": 5.97, "b": 3.457, "c": 6.071, "beta": 109.26}, "sites": [["La", "1a", 0, 0, 0], ["Y", "1e", 0.5, 0.5, 0], ["Y", "1g", 0.5, 0, 0.5], ["Zr", "1f", 0, 0.5, 0.5], ["N", "2m", 0.2415, 0, 0.7306], ["N", "2n", 0.249, 0.5, 0.2758]], "relaxed_in": "r²SCAN", "starting_structure": "a calculated one from the Alexandria database"}, "ground_state": {"method": "r²SCAN", "program": "our DFT code", "energy_above_hull_meV_per_atom": 89, "magnetic_order": "none"}, "run_times": {"this_property": ["Our DFT code, r²SCAN single point with Bader charges (8 atoms, 686 k-points): 17 s on 16 vCPUs (Intel Xeon)."]}}